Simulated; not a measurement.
{"formula": "Ti3TaNb4", "space_group": "Immm", "property": "orbital make-up of the electronic states", "method": {"name": "r²SCAN, with Löwdin's projections of the states", "program": "our DFT code", "known_error": "In our tests on 61 crystals, our DFT code and VASP agreed within 0.05 eV on a centre and 1 point on a share nine times in ten, but another choice of orbitals often changes a share by 10 to 60% of itself, and typically moves a centre by 0.1 eV, or by 0.3 for an early metal's d and 0.7 for a metal's p."}, "notes": ["Our DFT code projects the states on free atoms' orbitals, made orthogonal by Löwdin's method, and our own script averages over energy, so counts and shares are approximate.", "A shell's centre is the mean energy of the middle 80% of its filled states, over all its element's atoms, and its marks are the means around their 10% and 90% points. Its count includes its share of the bonds, so a formally empty shell has one too.", "Energies are from the Fermi level, and states are counted down to −17 eV. A shell may have gaps between its marks, so its centre is a mean and needn't be a level. Weight in a distant band can pull a mark far out, and the centre too.", "Densities of states are of both spins, and are converged to about 5%, except beside narrow peaks and in dips. Those at the Fermi level are averaged over about 0.1 eV, so beside a steep edge they take in its tail.", "The rest of the states lies in shells that aren't named, such as most elements' outer s, or in no orbital, as between the atoms. Most metals' empty p shells aren't projected on, so their neighbours' counts and shares take in part of that weight.", "These states are calculated without spin–orbit coupling, which would split Ta 5d.", "The remaining notes are on the crystal's structure and ground state.", "r²SCAN can give a metal moments that are too large, or that the real one lacks, and can choose the wrong order."], "structure": {"cell": {"a": 4.714, "b": 4.548, "c": 13.23}, "sites": [["Ti", "2a", 0, 0, 0], ["Ti", "4j", 0.5, 0, 0.3763], ["Ta", "2c", 0.5, 0.5, 0], ["Nb", "4i", 0, 0, 0.253], ["Nb", "4j", 0.5, 0, 0.1295]], "relaxed_in": "r²SCAN", "starting_structure": "a calculated one from the Alexandria database"}, "values": {"filled_shells": {"Ti 3d": {"electrons_per_atom": 2.8, "centre_eV": -1.21, "lower_mark_eV": -2.9, "upper_mark_eV": -0.2}, "Ta 5d": {"electrons_per_atom": 4.0, "centre_eV": -1.58, "lower_mark_eV": -3.1, "upper_mark_eV": -0.3}, "Nb 4d": {"electrons_per_atom": 4.4, "centre_eV": -1.65, "lower_mark_eV": -3.2, "upper_mark_eV": -0.4}}, "states_at_the_fermi_level_per_eV_per_atom": 1.38, "mean_states_per_eV_per_atom_in_ranges_from_the_fermi_level": {"−1.5 to 0 eV": 1.53, "−0.3 to 0 eV": 1.5, "0 to 0.3 eV": 1.34, "0 to 1.5 eV": 0.87}, "shares_at_the_fermi_level_percent": {"Nb 4d": 38, "Ti 3d": 38, "Ta 5d": 10, "the rest": 15}, "states_at_the_fermi_level_per_eV_per_atom_of_its_element": {"Ti 3d": 1.39, "Ta 5d": 1.12, "Nb 4d": 1.04}}, "ground_state": {"method": "r²SCAN", "program": "our DFT code", "energy_above_hull_meV_per_atom": 44, "magnetic_order": "ferromagnetic"}, "notes_on_the_results": {"notes": ["Within 1.5 eV of the Fermi level the density of states, per eV and atom and averaged over about 0.1 eV, is highest (1.80) at −1.15 eV. It stays above half of that from −1.58 to +0.68 eV, which reaches beyond those 1.5 eV. Within 1.5 eV of the Fermi level it is lowest (0.43) at +1.30 eV."]}, "run_times": {"this_property": ["Our DFT code, r²SCAN single point with density of states (8 atoms, 8×8×8 k-mesh, 15×15×15 k-mesh for the density of states, spin-polarised): 84 s on 16 vCPUs (Intel Xeon)."]}}